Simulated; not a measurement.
{"formula": "ZnNbF6", "space_group": "C2/m", "property": "refractive index and optical absorption", "method": {"name": "r²SCAN by independent particles, moved to HSE06's gap, without excitons, local fields, phonons or spin–orbit coupling", "program": "dft", "known_error": "We have no test on magnets, and in our tests on 54 other crystals with direct gaps over 1.2 eV, it missed the refractive index measured below the gap by 3% on average."}, "notes": ["The onsets share the error of HSE06's gap. In our one test on a magnet of a 4d or 5d metal HSE06's gap was about 2 eV wider than the measured one, and in 44 magnetic insulators of 3d metals it missed by 0.7 eV on average.", "The remaining notes are on the crystal's structure and ground state.", "r²SCAN can choose the wrong magnetic order, or give one to a crystal that really has none."], "caution": "Some of these results are doubtful; see the notes after them.", "values": {"refractive_index_at_long_wavelengths": 1.52, "electronic_permittivity": 2.32, "refractive_index_at_589_nm": 1.55, "refractive_index_at_589_nm_by_polarisation": {"at 47° from a": 1.54, "at 13° from c": 1.55, "along b": 1.55}, "birefringence_at_long_wavelengths": 0.012, "birefringence_at_589_nm": 0.014, "abbe_number": null, "onset_of_direct_absorption_at_1_per_μm_eV": 2.38, "onset_above_band_gap_eV": 0.06, "onset_of_direct_absorption_at_10_per_μm_eV": 7.84, "direct_absorption_at_589_nm_per_μm": 0, "efficiency_of_an_ideal_solar_cell_0.5_μm_thick_by_direct_absorption_percent": 4.3}, "structure": {"cell": {"a": 9.069, "b": 5.757, "c": 5.302, "beta": 123.26}, "sites": [["Zn", "2a", 0, 0, 0], ["Nb", "2d", 0, 0.5, 0.5], ["F", "4i", 0.2528, 0, 0.1318], ["F", "8j", 0.0538, 0.2495, 0.3091]], "relaxed_in": "r²SCAN", "starting_structure": "a calculated one from the Open Quantum Materials Database"}, "ground_state": {"method": "r²SCAN", "program": "dft", "energy_above_hull_meV_per_atom": 24, "magnetic_order": "ferromagnetic", "kind_of_order_is_decided_in_this_method": false}, "notes_on_the_results": {"notes": ["Every transition is moved up by 1.55 eV, which makes the least direct gap 2.36 eV, as in HSE06. The band gap in HSE06 is 2.32 eV, and without phonons nothing is absorbed between the two.", "The transition across r²SCAN's least direct gap, at Γ, is forbidden or nearly so: its Kane energy 2|p|²/m is under 0.01 eV. No transition at that point up to 3.0 eV higher has a mean Kane energy of 1 eV.", "The polarisations' onsets lie close together: their spread, from where one reaches 1 per μm to where all do, is 0.08 eV.", "Up to 9 eV, the mean ε₂, smoothed, has peaks of 0.11 at 5.0 eV and 2.8 at 8.5 eV.", "The mean index doesn't rise from 656 nm to 486, where it is 1.54 and 1.45, so it has no Abbe number.", "Sunlight (AM1.5G) offers 8.7 mA/cm² above the band gap of 2.32 eV, of which a film 500 nm thick on a mirror, with no reflection at its front, absorbs 2.4. With only the radiative loss of a perfect absorber with that gap, a film's efficiency would be 4.3%. That is as uncertain as the absorption near the edge.", "The shift exceeds the gap that it corrects, so the strength of the absorption near the edge is uncertain. Where that absorption is strong, the index is uncertain too, even at long wavelengths. In a magnet one shift for all transitions is crude, and those within an ion's own shell, which colour many such crystals, are missing.", "The remaining notes are on the crystal's structure and ground state.", "The crystal's relaxation began in space group Fm-3m with 8 atoms in the primitive cell, and didn't keep that symmetry.", "The magnetic order is undecided, since the lowest states are too close to rank with confidence.", "The gap depends on the order: in r²SCAN and on the same k-points, another state, with opposed spins and no net moment, has a gap that is 0.08 eV wider.", "Without a U, the gap in r²SCAN of a compound with moments on an open d shell can be several times too narrow."]}, "run_times": {"this_property": ["HSE06 single point with band energies (8 atoms, 60 k-points, bands at 6 k-points, spin-polarised): 26 s on 16 vCPUs (AMD EPYC).", "r²SCAN single point with independent-particle optics, 2 runs (8 atoms, 7×7×7 k-mesh, spin-polarised): 31 s (1 k-point for the optics, 17 empty bands) and 80 s (31 empty bands) on 16 vCPUs (AMD EPYC).", "Together these used 37 vCPU-minutes."]}}